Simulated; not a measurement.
{"formula": "Ca5Ru2N6", "space_group": "C2/c", "property": "band gap", "method": {"name": "HSE06, without phonons or spin–orbit coupling, but for the values that name the coupling", "program": "dft", "known_error": "In our tests on 13 compounds of Ru, Rh or Os without moments, to which it gave under 2.3 eV, HSE06's gap was always wider than the measured one, by 0.35 eV on average."}, "notes": ["HSE06's band edges were sought on its k-mesh, at points where the ground state's bands lie at or near their edges, and where its own levels pointed to a narrower gap. So a place that symmetry doesn't fix is usually taken from those bands, and is only rough.", "The change that spin–orbit coupling makes to the gap is from HSE06 made self-consistent with it.", "Coordinates of k are in the reciprocal axes of the conventional cell."], "structure": {"cell": {"a": 10.028, "b": 6.424, "c": 12.554, "beta": 102.8}, "sites": [["Ca", "4e", 0, 0.1242, 0.25], ["Ca", "8f", 0.0625, 0.2405, 0.0006], ["Ca", "8f", 0.1589, 0.3908, 0.7186], ["Ru", "8f", 0.2306, 0.4081, 0.4423], ["N", "8f", 0.0473, 0.4603, 0.3743], ["N", "8f", 0.1424, 0.0358, 0.6453], ["N", "8f", 0.2061, 0.0299, 0.4133]], "relaxed_in": "r²SCAN", "starting_structure": "a calculated one from the Materials Project"}, "values": {"band_gap_eV": 0.34, "gap_type": "indirect", "valence_top_at": "zone-boundary point k = (1, 0, 0)", "conduction_bottom_at": "near k = (1, 0.22, 0)", "least_direct_gap_eV": 0.47, "least_direct_gap_at": "near k = (1, 0.1, 0)", "band_gap_with_spin_orbit_eV": 0.35, "conduction_bottom_with_spin_orbit_at": "near k = (0, 0.67, 0)", "least_direct_gap_with_spin_orbit_eV": 0.47}, "ground_state": {"method": "r²SCAN", "program": "dft", "energy_above_hull_meV_per_atom": 70, "band_gap_eV": 0.0, "magnetic_order": "none"}, "notes_on_the_results": {"notes": ["At their nearest, the two edges' k-points lie 0.22 Å⁻¹ apart."]}, "run_times": {"this_property": ["HSE06 single point with band energies, 10 runs (26 atoms): from 20 s (15 k-points, bands at 5 k-points) to 56 s (24 k-points, bands at 17 k-points) on 16 vCPUs (AMD EPYC), summing to 6.6 min.", "HSE06 single point, 3 runs (26 atoms): from 17 s (15 k-points) to 33 s (42 k-points) on 16 vCPUs, summing to 81 s.", "r²SCAN+SOC single point with band energies (26 atoms, 72 k-points, with a search for the band edges over many further k-points): 56 s on 16 vCPUs (AMD EPYC).", "HSE06+SOC single point with band energies, 2 runs (26 atoms, 24 k-points): 5.3 min (bands at 5 k-points) and 5.6 min (bands at 3 k-points) on 16 vCPUs.", "Together these used 5.3 vCPU-hours."]}}